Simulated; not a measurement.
{"formula": "Zr4GeC2Sb", "space_group": "P-6m2", "property": "relaxed structure and formation energy", "method": {"name": "r²SCAN", "program": "dft", "known_error": "On alloys and other crystals with few anions or none in our tests, it missed measured formation enthalpies by 0.05 eV per atom and volumes by 1.5% on average. Its competing phases and elements may have used any of our builds. Put on one zero, their energies agreed within 0.13 meV per atom in nine of ten, but about one magnetic run in fifty ended in another state."}, "notes": ["A learned potential took the relaxation's first steps, and DFT finished it. No distortion of lower symmetry was looked for, except any that an order of spins or orbitals brings, so the crystal may be unstable against one.", "The values with spin–orbit coupling rest on a further run, with no atom moved. All the others leave it out.", "The hull is built from a list of measured and predicted phases of these elements, in the same method. Most of those were relaxed by a learned potential and then loosely by DFT, which in a few left the potential's cell as it was.", "In our tests the cohesive energies of 22 transition metals missed by 0.4 eV per atom on average, and a compound carries its elements' errors in proportion.", "The states at the Fermi level are averaged over about 0.1 eV.", "A label such as Zr1 counts that element's sites, in the structure's order.", "Our list of phases has no other structure of this formula, so none was compared."], "structure": {"cell": {"a": 3.395, "c": 13.836}, "sites": [["Zr", "2g", 0, 0, 0.3344], ["Zr", "2h", "1/3", "2/3", 0.1534], ["Ge", "1a", 0, 0, 0], ["C", "2i", "2/3", "1/3", 0.2439], ["Sb", "1d", "1/3", "2/3", 0.5]], "relaxed_in": "r²SCAN", "before_relaxation": {"source": "a calculated one from the Open Quantum Materials Database", "space_group": "P-6m2", "cell": {"a": 3.388, "c": 14}, "sites": [["Zr", "2g", 0, 0, 0.3341], ["Zr", "2h", "1/3", "2/3", 0.1539], ["Ge", "1a", 0, 0, 0], ["C", "2i", "2/3", "1/3", 0.244], ["Sb", "1d", "1/3", "2/3", 0.5]]}}, "values": {"formation_energy_eV_per_atom": -0.892, "energy_above_hull_meV_per_atom": 41, "cohesive_energy_eV_per_atom": 6.44, "band_gap_eV": 0.0, "states_at_fermi_level_per_eV_per_atom": 0.48, "unenhanced_sommerfeld_coefficient_mJ_per_K2_per_mol_of_atoms": 1.13, "density_g_per_cm3": 7.01, "volume_Å3_per_atom": 17.27, "magnetic_order": "none", "formation_energy_with_spin_orbit_eV_per_atom": -0.893, "band_gap_with_spin_orbit_eV": 0.0, "states_at_fermi_level_with_spin_orbit_per_eV_per_atom": 0.48, "dimensions_of_bonding": 3, "is_polar": false, "nearest_neighbours_Å": {"Zr–C": 2.33, "Zr–Ge": 2.89, "Zr–Sb": 3.02}, "neighbours": {"Zr1": "3 C at 2.33 Å, 3 Sb at 3.02 Å and 9 Zr (3 at 3.18 and 6 at 3.40 Å)", "Zr2": "3 C at 2.33 Å, 3 Ge at 2.89 Å and 9 Zr (3 at 3.18 and 6 at 3.40 Å)", "Ge": "6 Zr at 2.89 Å [distorted trigonal prism]", "C": "6 Zr at 2.33 Å [CZr₆ octahedron, angles 86 to 94°]", "Sb": "6 Zr at 3.02 Å and 6 Sb at 3.40 Å [anticuboctahedron]"}, "shortest_distances_of_other_pairs_Å": {"Ge–Ge": 3.4}, "lowest_mixture_of_other_formulas": [{"formula": "Zr3C2Sb", "space_group": "P6_3/mmc", "share_of_atoms": 0.75, "formation_energy_eV_per_atom": -0.952, "structure_is_from": "OQMD"}, {"formula": "ZrGe", "space_group": "Pnma", "share_of_atoms": 0.25, "formation_energy_eV_per_atom": -0.875, "structure_is_from": "the Materials Project"}], "energy_above_that_mixture_meV_per_atom": 41}, "notes_on_the_results": {"notes": ["Through its 3 C, each Zr shares edges with 3 Zr, and corners with 9 Zr (Zr–C–Zr 94 to 180°). That count leaves out Ge and Sb.", "The formation energy is relative to ω-Zr (lower in r²SCAN than its usual form), diamond Ge, graphite and rhombohedral Sb.", "No lower state came from starting with parallel spins."]}, "run_times": {"relaxation_and_ground_state": ["The learned potential PET-MAD, first guess at the structure, which DFT may not use (8 atoms): 12 s on 4 vCPUs (AMD EPYC).", "r²SCAN single point, 5 runs (8 atoms): from 9 s (363 k-points, light settings) to 24 s (900 k-points) on 4 vCPUs (AMD EPYC), summing to 79 s.", "r²SCAN relaxation (8 atoms, 363 k-points, 5 steps): 22 s on 4 vCPUs (AMD EPYC).", "r²SCAN relaxation (8 atoms, 900 k-points, 4 steps): 15 s on 16 vCPUs (AMD EPYC).", "r²SCAN single point with band energies (8 atoms, 432 k-points, bands at 144 k-points): 24 s on 4 vCPUs (AMD EPYC).", "r²SCAN single point with density of states (8 atoms, 243 k-points, 1,944-point k-mesh for the density of states): 17 s on 4 vCPUs (AMD EPYC).", "r²SCAN+SOC single point with density of states (8 atoms, 243 k-points, 1,944-point k-mesh for the density of states): 20 s on 16 vCPUs (AMD EPYC).", "Together these used 20 vCPU-minutes."]}}